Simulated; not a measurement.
{"formula": "SrHI3O9", "space_group": "P2_1/c", "property": "the band gap in LAK, TASK, mTASK or HLE17, semilocal stand-ins for a hybrid", "method": {"name": "a meta-GGA made for gaps, starting from the crystal as relaxed in r²SCAN", "program": "VASP 6.6.1", "settings": {"functional": "LAK"}, "run_in": "LAK", "in_general": "Each meta-GGA is self-consistent on the ground state's structure and magnetic order, without spin–orbit coupling. Against measured gaps, our mean signed errors for s–p semiconductors and for insulators over 4.5 eV were: TASK +0.1 and −0.5 eV, mTASK +0.4 and +0.5, LAK −0.2 and −2.4, HLE17 −0.3 and −1.7, and r²SCAN −0.6 and −2.5. All were low for oxides with empty d shells, and TASK averaged −0.7 in oxides and fluorides. VASP gives the levels, and our own scripts find the band edges. Any check in GPAW calls Libxc through a wrapper of our own for LAK and HLE17, and makes some of its PAW files afresh."}, "values": {"band_gap_in_LAK_in_eV": 3.84, "excess_of_the_least_direct_gap_over_the_band_gap_in_LAK_in_eV": 0}, "structure": {"cell": {"a": 7.085, "b": 16.1, "c": 7.385, "beta": 93.13}, "sites": [["Sr", "4e", 0.2401, 0.0437, 0.376], ["H", "4e", 0.0545, 0.63, 0.8138], ["I", "4e", 0.1515, 0.2307, 0.0324], ["I", "4e", 0.2667, 0.5256, 0.3772], ["I", "4e", 0.3814, 0.6859, 0.8641], ["O", "4e", 0.1147, 0.5144, 0.1736], ["O", "4e", 0.1401, 0.1849, 0.259], ["O", "4e", 0.1528, 0.1628, 0.6152], ["O", "4e", 0.1764, 0.0547, 0.0191], ["O", "4e", 0.1785, 0.6114, 0.769], ["O", "4e", 0.2198, 0.7455, 0.4695], ["O", "4e", 0.4094, 0.2213, 0.0129], ["O", "4e", 0.4459, 0.615, 0.0454], ["O", "4e", 0.478, 0.0245, 0.8011]], "relaxed_in": "r²SCAN", "starting_structure": "a calculated one from the Open Quantum Materials Database"}, "notes_on_the_results": {"notes": ["Band gap in LAK, by VASP, on the structure that r²SCAN gave: 3.84 eV, direct, at the zone-boundary point k = (0.5, 0, 0). Here k is in the reciprocal axes of the conventional cell.", "Band gap in r²SCAN itself, by our DFT code in the ground state: 3.70 eV, direct, at the zone-boundary point k = (0.5, 0, 0)."]}, "run_times": {"this_calculation": ["VASP, LAK ground state and band-edge search (56 atoms, 12 k-points): 51 min on 16 vCPUs (AMD EPYC)."]}}